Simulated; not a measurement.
{"material": "amorphous Ga₇₁Si₂₉ oxide", "family": "amorphous oxide semiconductors", "design": {"base": "Ga", "second": "Si", "second_percent": 29, "third": null, "third_percent": 0, "fourth": null, "fourth_percent": 0}, "nominal_atomic_percent": {"Ga": 26.84, "O": 62.19, "Si": 10.96}, "method": "One cell of this glass, which learned potentials quenched from the melt and DFT then relaxed. One cell's values scatter about the glass's. Springs kept the hot anions from pairing. So fast a quench leaves more disorder than a real glass has, and the composition may really crystallise or unmix. VASP then calculated the cells in r²SCAN+rVV10 at one k-point, without spin. A cell counts as relaxed if no force is over 0.15 eV/Å. A learned potential proposes how the ions follow a strain or a field, and directions in which it slides are pinned. That can leave one cell's modulus a fifth too high. The moduli are Voigt's averages, an upper bound. Neighbours are counted within 1.32 times the cation's usual distance to its three nearest anions, and their means are over the cations. The mean bond length averages each kind of bond's median. The formation energy is from the elements' crystals and molecules, whose runs had their own cutoff and k-meshes, with no correction. The electrons' responses are plain r²SCAN's. The spectrum is of independent electrons on a finer mesh, with the empty bands raised by HSE06's shift. Tauc's line is fitted where α is 30,000 to 200,000 per cm, and no gap is given where it ends well below the cells' lowest transitions. The index is at 633 nm, from ε∞ in a finite field, with that spectrum's dispersion.", "check_against_measurements": {"summary": "Against measurements on dense films and bulk glasses of oxides and oxynitrides, this method's mean error, and its root-mean-square error in a change, were: density 1% low and 5% (45 cases); Young's modulus 18% low and 21% (29 cases); index 1% high and 3% (34 cases); dielectric constant κ 3% low and 37% (76 cases); Tauc gap 13% low and 23% (31 cases, and 1 with no value). Over amorphous materials of all sorts, they were 1% high and 2% for 50 bond lengths, and 1% high and 13% for 53 coordination numbers. No formation energy or thermal conductivity was compared.", "properties": {"density": {"bar": "met", "least_change_taken_as_resolved": "12%"}, "Young's modulus": {"bar": "missed, with an error in a change of 21% (23% among films), against a bar of 11% and 64% for predicting no change", "least_change_taken_as_resolved": "26%"}, "refractive index": {"bar": "missed, with an error in a change of 4.1% among films, against a bar of 3.5% and 19% for predicting no change", "least_change_taken_as_resolved": "7%"}, "dielectric constant κ": {"bar": "missed, with an error in a change of 37% (45% among films), against a bar of 15% and 90% for predicting no change", "least_change_taken_as_resolved": "57%"}, "mean bond length": {"bar": "missed, with an error in a change of 2.7% among films, against a bar of 2% and 22% for predicting no change", "least_change_taken_as_resolved": "4%"}, "mean coordination number": {"bar": "missed, with an error in a change of 13% (15% among films), against a bar of 10% and 69% for predicting no change", "least_change_taken_as_resolved": "17%"}}}, "atoms_in_the_cell": {"Ga": 28, "O": 64, "Si": 11}, "density_g_per_cm3": 4.088, "youngs_modulus_gpa": 83.268, "mean_coordination": 4.333, "mean_bond_length_angstrom": 1.821, "formation_energy_ev_per_atom": -2.277, "bulk_modulus_gpa": 66.081, "shear_modulus_gpa": 32.275, "failures": [], "structure_from_the_learned_potential": {"cubic_cell_side_angstrom": 11.065, "positions_angstrom": {"Ga": [[4.168, 1.433, 6.502], [4.992, 4.658, 5.656], [0.805, 3.03, 1.275], [1.83, 8.802, 4.119], [5.784, 2.448, 3.296], [6.02, 8.487, 2.325], [8.919, 2.635, 2.663], [1.553, 6.776, 1.671], [2.077, 0.661, 11.003], [7.676, 6.624, 6.03], [8.53, 9.912, 1.294], [0.15, 7.384, 8.264], [2.727, 0.887, 3.064], [4.911, 6.499, 0.652], [6.917, 5.338, 3.211], [10.594, 6.514, 5.539], [2.977, 9.172, 0.836], [1.945, 10.226, 8.672], [2.681, 7.117, 9.43], [7.233, 1.824, 6.155], [7.925, 8.459, 8.402], [6.391, 3.539, 8.07], [3.239, 4.242, 2.697], [8.977, 7.175, 1.371], [5.409, 6.767, 8.242], [5.264, 3.681, 0.203], [9.204, 4.234, 7.747], [10.331, 0.616, 10.349]], "O": [[0.917, 4.216, 10.997], [5.841, 6.578, 2.399], [0.378, 1.381, 0.665], [6.702, 7.748, 7.096], [4.723, 3.902, 3.745], [10.788, 6.481, 1.822], [0.142, 0.812, 5.877], [7.872, 3.494, 6.739], [3.311, 5.365, 5.658], [2.644, 10.933, 1.549], [7.492, 8.339, 1.149], [8.673, 0.779, 6.311], [2.236, 2.624, 2.484], [3.146, 2.153, 10.761], [2.172, 10.483, 6.892], [8.474, 2.037, 1.013], [1.053, 6.662, 6.623], [1.886, 5.381, 2.736], [2.668, 1.638, 5.424], [1.083, 6.026, 9.192], [6.461, 5.187, 0.133], [2.971, 10.16, 10.258], [6.749, 1.171, 4.368], [9.499, 8.73, 2.51], [4.565, 0.872, 3.404], [8.829, 7.609, 4.903], [1.85, 10.674, 4.247], [9.674, 8.203, 8.047], [8.994, 6.187, 10.89], [0.112, 8.152, 4.556], [5.628, 5.129, 7.433], [7.41, 10.127, 8.739], [7.14, 11.011, 1.76], [6.685, 1.577, 7.986], [5.827, 2.293, 1.342], [4.649, 8.372, 1.108], [2.373, 3.791, 8.817], [9.695, 1.709, 3.951], [9.266, 5.84, 6.746], [9.727, 10.14, 0.035], [7.852, 4.471, 9.125], [4.99, 3.367, 9.473], [4.081, 4.783, 1.068], [2.94, 7.945, 5.197], [0.9, 0.448, 9.459], [10.351, 3.783, 2.177], [4.448, 6.655, 9.888], [9.04, 1.228, 9.233], [1.988, 8.442, 2.372], [6.686, 0.954, 10.39], [1.497, 8.465, 8.799], [3.595, 1.485, 8.206], [10.645, 5.196, 4.34], [6.528, 5.646, 4.982], [3.542, 7.102, 7.642], [7.043, 7.045, 9.419], [2.328, 7.439, 0.171], [5.065, 11.011, 5.891], [5.384, 2.85, 6.209], [10.761, 3.885, 8.542], [9.566, 10.244, 4.544], [7.354, 3.535, 3.202], [8.656, 5.809, 2.668], [5.921, 9.551, 3.787]], "Si": [[3.458, 2.664, 9.266], [0.959, 4.392, 9.402], [2.732, 6.75, 6.242], [1.674, 0.391, 5.734], [9.703, 8.738, 4.121], [7.645, 5.721, 10.175], [5.58, 11.002, 4.374], [7.559, 0.627, 9.031], [10.255, 5.285, 2.813], [7.065, 1.27, 0.832], [9.76, 0.667, 5.165]]}}, "structure_relaxed_by_dft": {"cubic_cell_side_angstrom": 11.01, "positions_angstrom": {"Ga": [[4.16, 1.397, 6.48], [4.941, 4.648, 5.612], [0.782, 3.02, 1.287], [1.795, 8.761, 4.086], [5.746, 2.434, 3.331], [6.04, 8.493, 2.239], [8.876, 2.604, 2.804], [1.544, 6.746, 1.637], [2.116, 0.693, 10.968], [7.566, 6.673, 5.987], [8.485, 9.818, 1.159], [0.138, 7.401, 8.237], [2.717, 0.892, 3.096], [4.904, 6.461, 0.64], [6.87, 5.325, 3.182], [10.48, 6.546, 5.525], [2.991, 9.147, 0.829], [2.02, 10.213, 8.626], [2.668, 7.081, 9.368], [7.249, 1.728, 6.12], [7.867, 8.442, 8.395], [6.354, 3.506, 7.966], [3.204, 4.228, 2.694], [8.949, 7.092, 1.303], [5.377, 6.757, 8.189], [5.206, 3.61, 0.196], [9.151, 4.209, 7.645], [10.326, 0.623, 10.264]], "O": [[0.87, 4.176, 10.922], [5.815, 6.57, 2.359], [0.388, 1.352, 0.682], [6.613, 7.809, 7.073], [4.682, 3.897, 3.747], [10.732, 6.438, 1.789], [0.14, 0.702, 5.989], [7.869, 3.412, 6.621], [3.231, 5.303, 5.647], [2.675, 10.898, 1.564], [7.467, 8.227, 1.009], [8.576, 0.519, 6.352], [2.218, 2.607, 2.491], [3.188, 2.203, 10.731], [2.279, 10.401, 6.84], [8.452, 1.828, 1.218], [1.017, 6.682, 6.593], [1.81, 5.325, 2.704], [2.653, 1.623, 5.381], [1.049, 6.016, 9.15], [6.444, 5.099, 0.123], [3.034, 10.148, 10.206], [6.77, 1.12, 4.33], [9.421, 8.677, 2.434], [4.557, 0.844, 3.436], [8.716, 7.69, 4.876], [1.792, 10.626, 4.227], [9.608, 8.218, 7.951], [8.995, 6.062, 10.786], [0.069, 8.142, 4.514], [5.641, 5.136, 7.354], [7.355, 10.083, 8.877], [6.975, 10.783, 1.637], [6.643, 1.545, 7.932], [5.784, 2.259, 1.393], [4.658, 8.361, 1.051], [2.361, 3.8, 8.759], [9.61, 1.9, 4.262], [9.146, 5.857, 6.705], [9.737, 10.049, 10.957], [7.81, 4.387, 9.032], [4.968, 3.375, 9.376], [4.051, 4.753, 1.068], [2.927, 7.886, 5.134], [0.96, 0.51, 9.382], [10.283, 3.74, 2.21], [4.439, 6.597, 9.825], [9.012, 1.273, 9.19], [1.976, 8.411, 2.341], [6.669, 1.111, 10.35], [1.486, 8.471, 8.79], [3.545, 1.46, 8.178], [10.581, 5.205, 4.349], [6.447, 5.676, 4.936], [3.506, 7.081, 7.59], [7.038, 6.965, 9.35], [2.349, 7.402, 0.158], [5.095, 10.931, 5.898], [5.345, 2.836, 6.175], [10.72, 3.865, 8.421], [9.589, 10.308, 4.327], [7.302, 3.524, 3.233], [8.612, 5.782, 2.657], [5.93, 9.453, 3.784]], "Si": [[3.447, 2.679, 9.204], [0.932, 4.379, 9.33], [2.684, 6.716, 6.201], [1.678, 0.364, 5.729], [9.623, 8.754, 4.04], [7.619, 5.626, 10.099], [5.59, 10.903, 4.371], [7.526, 0.659, 9.017], [10.21, 5.261, 2.816], [6.994, 1.213, 0.889], [9.715, 0.633, 5.245]]}}, "run_times": ["melt and quench on the learned potential PET-MAD-S 1.6 (with VASP's single points, to correct its pressure), 6 runs (98 to 103 atoms): 2,166 to 5,388 s each on 16 vCPUs (AMD EPYC).", "r²SCAN+rVV10 relaxation in VASP, 6 runs (98 to 103 atoms): 622 to 2,976 s each on 16 vCPUs (AMD EPYC, Intel Xeon).", "r²SCAN response to a field in VASP, 4 runs (98 to 103 atoms): 1,852 to 2,724 s each on 16 vCPUs (AMD EPYC, Intel Xeon).", "r²SCAN+rVV10 force constants in VASP, 4 runs (98 to 103 atoms): 1,328 to 1,475 s each on 16 vCPUs (AMD EPYC).", "r²SCAN+rVV10 elastic constants in VASP, 6 runs (98 to 103 atoms): 2,137 to 3,042 s each on 16 vCPUs (AMD EPYC, Intel Xeon).", "HSE06 levels in VASP, 4 runs (98 to 103 atoms): 205 to 368 s each on 16 vCPUs (AMD EPYC).", "r²SCAN optical spectrum in VASP, 4 runs (98 to 103 atoms): 997 to 1,907 s each on 16 vCPUs (AMD EPYC, Intel Xeon)."]}